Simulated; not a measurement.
{"film": "organosilicate glass (SiCOH) with one methyl group to each Si", "guest": "Ni", "charge": "+1", "method": "Plane-wave PAW DFT in our DFT code, at Γ, in fixed periodic cells with one added atom of the guest. Many starts were proposed by a learned potential, and r²SCAN found every structure here, with a cutoff of 330 eV, coarse grids and a held total spin. Energies are single points at those structures, with a free spin and the program's search for lower electronic states, in r²SCAN, r²SCAN+rVV10 and PBEsol at 570 eV, and in HSE06 and DD-PBE0 at 510 eV. (The cutoffs are smooth, and the program's warnings quote their upper ends, 10% higher.) Another method may prefer another site, spin or path than r²SCAN's. DD-PBE0 is PBE0 with 1/ε∞ of exact exchange, here 0.47. A full shell with a wide gap was tested for a magnetic state only in r²SCAN. There is no spin–orbit coupling, and no thermal or zero-point term. A cell's highest filled and lowest empty Kohn–Sham levels are given where they lie at the guest, shifted for its images, which can put them outside the gap.", "cells": "The film is modelled by 5 periodic cells, with no surface, which were chosen from 12 for a low energy and a wide gap. Each was built from chosen groups, with no dangling bond, by Wooten, Winer and Weaire's bond switching on our own rough springs, at a chosen 1.3 g/cm³, so its chemistry is assumed, and a deposited film has more defects. The learned potential PET-MAD-S 1.6 then relaxed each, with or without a brief anneal, and kept whichever of 70 or more local disturbances lowered it, and r²SCAN+rVV10 relaxed it to zero stress. This record uses 3 of them.", "check_against_measurements": "This film and charge haven't been checked. In the method's main check, which it missed, singly charged ions' barriers in SiO₂ and As₂Se₃ were about a quarter too low. Six looser comparisons were from 56% too low to 31% too high, and four disputed or doubtful measurements were missed by factors of 2 to 9.", "known_errors": "Cells' barriers scatter by a median 21% of their mean. A missed chain leaves a barrier too high, and a missed site too low. Searched twice as hard from another seed, 11 barriers under 2.8 eV moved by a mean of 7% (37% at worst). Higher ones are usually too high: 11 moved by a mean of 12% (39% at worst), mostly downwards. The RPA, at r²SCAN's structures, differed from 113 full shells' barriers by a mean of 4%, and VASP's r²SCAN from 14 barriers by 1%. In cells four times as large, 9 barriers at charge +1 moved by a mean of 1.4%, and 3 other saddles weren't found again. Real films have rarer and deeper traps, and other defects, than a few small cells do.", "film_alone": {"atoms_in_a_cell": {"Si": 22, "C": 22, "O": 33, "H": 66}, "density_g_per_cm3": 1.5, "r²SCAN_permittivity_at_Γ_as_a_median_of_three_cells": {"static": 3.07, "optical": 2.14}, "gap_at_Γ_eV": {"r²SCAN": 6.06, "r²SCAN+rVV10": 5.91, "PBEsol": 5.47, "HSE06": 6.88, "DD-PBE0": 9.55}}, "definitions": "A cell's barrier is the highest top on the lowest chain of hops found that takes the guest from its lowest site to a site at least 10 Å away, and counts from the lowest site. The search, in r²SCAN, pulled the guest from the low sites in many directions, ran elastic bands between some of them, converged the saddles that mattered, and relaxed to both sides of each. The other methods were run only at the first site and r²SCAN's one or two highest tops, so they can miss their own highest. It's that atom's own barrier, with no field and no other defect. The charge is the whole cell's, and the barrier has no correction for its images. The film's strain energy is that of its atoms as they stand, with the guest taken away, over the untouched film. Its lasting change compares the last site with the first, each emptied and relaxed. Two of the film's atoms count as bonded up to 0.33 Å over their covalent radii's sum, unless both are Si, Ge, B or P and they share two or more N, O or C neighbours. A bond is listed as broken or made only if their distance also changes by over 0.5 Å, and a metal's contacts with metals, Si or Ge aren't listed.", "this_charge's_mean_energy_over_the_stablest_at_mid-gap_eV": {"r²SCAN": 0.0, "HSE06": 0.0}, "mean_barrier_eV": {"r²SCAN": 1.0, "r²SCAN+rVV10": 1.03, "PBEsol": 0.89, "HSE06": 1.0, "DD-PBE0": 1.08}, "methods_spread_percent_of_r²SCAN's": 19, "methods_agree_on_the_cells'_order": true, "rates": {"about": "log₁₀ of the rate a second of such a move, from each method's mean barrier, with an assumed prefactor of 10¹³ a second, no field, and the film and the charge unchanged. An error of 0.2 eV is 1.5 powers of ten at 400 °C.", "100 °C": {"r²SCAN": -0.5, "r²SCAN+rVV10": -0.9, "PBEsol": 1.0, "HSE06": -0.5, "DD-PBE0": -1.6, "r²SCAN's_slowest_and_fastest_cells": [-4.5, 4.9]}, "400 °C": {"r²SCAN": 5.5, "r²SCAN+rVV10": 5.3, "PBEsol": 6.3, "HSE06": 5.5, "DD-PBE0": 4.9, "r²SCAN's_slowest_and_fastest_cells": [3.3, 8.5]}}, "by_cell": {"cell 1": {"search": "139 pulls and 5 bands met 81 sites and 13 converged saddles, in 6,291 force calls, of which the last 3,786 gained little or nothing.", "barrier_eV": {"r²SCAN": 1.3, "r²SCAN+rVV10": 1.33, "PBEsol": 1.11, "HSE06": 1.28, "DD-PBE0": 1.37}, "r²SCAN": {"lowest_site": {"film's_bonds_changed": "none", "neighbours_Å": "O 2.06, O 2.08, O 2.10, O 2.19", "guest's_Bader_charge_e": 0.76, "cell's_moment_μB": 1.0, "guest's_Hirshfeld_moment_μB": 0.94, "highest_filled_level": {"over_the_film's_valence_edge_eV": 2.24, "share_on_the_guest": 0.92}, "lowest_empty_level": {"over_the_film's_valence_edge_eV": 4.42, "share_on_the_guest": 0.84}, "film's_strain_energy_eV": 0.67, "atoms_within_3.6_Å_of_the_guest_xyz": "O 1.72 0.04 -1.14; O -1.42 -0.40 1.46; O -1.35 0.20 -1.59; O 0.95 0.21 1.96; Si -0.50 0.11 2.73; Si 2.94 -0.79 -0.34; O 0.40 1.97 -2.34; Si -2.27 -1.18 -1.77; Si -1.19 1.65 -2.38; Si 1.90 1.42 -2.07; O 2.31 -2.17 0.23; Si -2.68 -1.47 1.24; O -3.01 -1.42 -0.35; O -1.22 -2.36 -2.05; O -1.75 2.80 1.03; O 3.35 0.13 0.93; Si 2.56 0.44 2.32"}, "highest_top": {"distance_from_the_lowest_site_Å": 7.2, "film's_bonds_changed_since_then": "none", "neighbours_Å": "H 1.70, H 1.91, O 2.03, H 2.07", "guest's_Bader_charge_e": 0.73, "cell's_moment_μB": 1.0, "guest's_Hirshfeld_moment_μB": 0.93, "highest_filled_level": {"over_the_film's_valence_edge_eV": 0.82, "share_on_the_guest": 0.89}, "lowest_empty_level": {"over_the_film's_valence_edge_eV": 2.42, "share_on_the_guest": 0.83}, "film's_strain_energy_eV": 0.72, "atoms_within_3.6_Å_of_the_guest_xyz": "H -1.56 0.65 0.17; H -0.51 -1.74 0.61; O 1.40 1.46 0.12; H 0.74 -1.77 -0.77; C 0.48 -2.12 0.26; C -1.62 1.44 -0.64; O 1.74 -0.31 1.98; H -0.96 1.49 2.03; H -1.42 2.39 -0.15; Si -0.88 1.34 -2.34; Si 1.99 1.52 -1.46; Si 2.24 1.18 1.54; O -0.96 -0.19 -2.86; Si 1.85 -1.88 1.52; O 2.50 0.02 -1.75; O 0.67 1.84 -2.35; H -2.71 1.37 -0.80; H 0.24 -3.18 0.11; H -2.16 -1.37 1.92; H -2.51 0.68 2.29; C -1.75 1.31 2.75"}, "hops": [{"top_eV": 1.07, "neighbours_at_the_top_Å": "H 1.95, O 2.02, O 2.04", "next_site_eV": 0.81, "neighbours_there_Å": "O 1.99, O 2.01, O 2.12", "guest_moves_Å": 3.1, "film's_largest_move_Å": 1.0, "lesser_sites_passed": 3}, {"top_eV": 0.95, "top_is": "the highest point of a pull or a band, as no saddle converged", "neighbours_at_the_top_Å": "O 1.99, O 2.03, O 2.32", "next_site_eV": 0.14, "neighbours_there_Å": "O 2.05, O 2.06, O 2.06, O 2.08", "guest_moves_Å": 1.6, "film's_largest_move_Å": 1.4}, {"top_eV": 1.3, "neighbours_at_the_top_Å": "H 1.70, H 1.91, O 2.03, H 2.07", "next_site_eV": 1.08, "neighbours_there_Å": "H 1.70, H 1.91, H 1.92, H 1.93, O 2.04", "guest_moves_Å": 5.1, "film's_largest_move_Å": 1.7, "lesser_sites_passed": 5}, {"top_eV": 1.26, "neighbours_at_the_top_Å": "H 1.86, H 1.91, H 2.00, O 2.06, H 2.08", "next_site_eV": 1.04, "neighbours_there_Å": "H 1.87, O 2.03, O 2.04, H 2.06", "guest_moves_Å": 1.0, "film's_largest_move_Å": 1.4}], "film's_bonds_changed_at_the_end": "none", "lasting_change_in_the_film_eV": 0.0}}, "cell 2": {"search": "265 pulls and 7 bands met 167 sites and 49 converged saddles, in 11,757 force calls, of which the last 3,902 gained little or nothing.", "barrier_eV": {"r²SCAN": 0.6, "r²SCAN+rVV10": 0.61, "PBEsol": 0.62, "HSE06": 0.62, "DD-PBE0": 0.68}, "r²SCAN": {"lowest_site": {"film's_bonds_changed": "none", "neighbours_Å": "H 1.78, O 2.05, O 2.07, O 2.11", "guest's_Bader_charge_e": 0.75, "cell's_moment_μB": 1.0, "guest's_Hirshfeld_moment_μB": 0.92, "highest_filled_level": {"over_the_film's_valence_edge_eV": 1.75, "share_on_the_guest": 0.91}, "lowest_empty_level": {"over_the_film's_valence_edge_eV": 3.94, "share_on_the_guest": 0.83}, "film's_strain_energy_eV": 0.8, "atoms_within_3.6_Å_of_the_guest_xyz": "H -1.60 -0.01 0.78; O 1.87 -0.53 -0.67; O -0.66 1.09 -1.63; O 0.66 -1.55 1.27; C -1.73 1.11 0.81; H -0.92 1.62 1.35; Si 1.72 -2.01 0.08; Si -1.96 1.81 -0.89; H 1.62 2.15 1.10; H 2.52 0.67 1.48; H -2.61 1.15 1.44; Si -0.03 0.80 -3.14; Si 2.70 0.21 -1.91; C 2.30 1.68 1.82; O 1.57 0.80 -2.92; Si -0.01 -2.14 2.69; H -0.07 -3.40 -0.83; H -0.36 0.16 3.51; O -2.42 -1.58 -2.02; C 0.98 -3.23 -1.08"}, "highest_top": {"distance_from_the_lowest_site_Å": 7.2, "film's_bonds_changed_since_then": "none", "neighbours_Å": "H 1.77, H 1.97, O 2.08, O 2.13", "guest's_Bader_charge_e": 0.75, "cell's_moment_μB": 1.0, "guest's_Hirshfeld_moment_μB": 0.93, "highest_filled_level": {"over_the_film's_valence_edge_eV": 1.55, "share_on_the_guest": 0.89}, "lowest_empty_level": {"over_the_film's_valence_edge_eV": 3.05, "share_on_the_guest": 0.82}, "film's_strain_energy_eV": 0.64, "atoms_within_3.6_Å_of_the_guest_xyz": "H -0.86 -0.76 1.34; H -1.92 0.36 0.26; O -0.10 -1.07 -1.78; O 1.61 0.67 -1.22; C -1.88 -0.33 1.13; H 0.87 0.13 2.12; O -0.11 2.49 -0.61; H 2.12 -0.82 1.27; Si 1.18 -0.31 -2.48; Si 1.51 2.25 -0.64; C 1.62 -0.67 2.23; H -2.14 0.24 2.02; O 2.03 2.13 0.87; O -1.97 -2.45 -0.56; H 1.13 -1.59 2.53; Si -1.19 -2.34 -1.96; H -2.56 1.16 -1.98; Si -2.78 -1.91 0.75"}, "hops": [{"top_eV": 0.5, "neighbours_at_the_top_Å": "H 1.77, O 2.02, H 2.02, O 2.43, O 2.45", "next_site_eV": 0.26, "neighbours_there_Å": "H 1.74, O 2.05, H 2.07, H 2.12, O 2.26", "guest_moves_Å": 3.0, "film's_largest_move_Å": 2.4, "lesser_sites_passed": 3}, {"top_eV": 0.58, "neighbours_at_the_top_Å": "H 1.62, H 1.87, H 1.98, O 2.11, O 2.46", "next_site_eV": 0.12, "neighbours_there_Å": "H 1.77, O 2.01, O 2.05", "guest_moves_Å": 2.2, "film's_largest_move_Å": 1.0, "lesser_sites_passed": 2}, {"top_eV": 0.43, "neighbours_at_the_top_Å": "H 1.71, H 1.80, O 2.02", "next_site_eV": 0.12, "neighbours_there_Å": "H 1.77, O 2.01, O 2.05", "guest_moves_Å": 0.0, "film's_largest_move_Å": 1.9, "lesser_sites_passed": 2}, {"top_eV": 0.55, "neighbours_at_the_top_Å": "H 1.71, O 2.00, H 2.11, O 2.11", "next_site_eV": 0.38, "neighbours_there_Å": "H 1.81, H 1.98, O 2.02, O 2.13", "guest_moves_Å": 2.8, "film's_largest_move_Å": 0.8, "lesser_sites_passed": 1}, {"top_eV": 0.6, "neighbours_at_the_top_Å": "H 1.77, H 1.97, O 2.08, O 2.13", "next_site_eV": 0.07, "neighbours_there_Å": "H 1.97, O 2.02, O 2.09, O 2.12", "guest_moves_Å": 2.2, "film's_largest_move_Å": 0.4, "lesser_sites_passed": 2}, {"top_eV": 0.6, "neighbours_at_the_top_Å": "H 1.81, H 1.82, H 1.94, O 2.03, Si 2.56", "next_site_eV": 0.49, "neighbours_there_Å": "H 1.82, H 1.85, H 1.94, O 2.09, O 2.17", "guest_moves_Å": 2.4, "film's_largest_move_Å": 0.8, "lesser_sites_passed": 3}], "film's_bonds_changed_at_the_end": "none", "lasting_change_in_the_film_eV": 0.0}}, "cell 3": {"search": "254 pulls and 5 bands met 184 sites and 36 converged saddles, in 12,984 force calls, of which the last 4,415 gained little or nothing.", "barrier_eV": {"r²SCAN": 1.12, "r²SCAN+rVV10": 1.15, "PBEsol": 0.96, "HSE06": 1.09, "DD-PBE0": 1.2}, "r²SCAN": {"lowest_site": {"film's_bonds_changed": "none", "neighbours_Å": "O 2.01, O 2.04, O 2.11, O 2.15", "guest's_Bader_charge_e": 0.74, "cell's_moment_μB": 1.0, "guest's_Hirshfeld_moment_μB": 0.93, "highest_filled_level": {"over_the_film's_valence_edge_eV": 2.1, "share_on_the_guest": 0.92}, "lowest_empty_level": {"over_the_film's_valence_edge_eV": 4.33, "share_on_the_guest": 0.83}, "film's_strain_energy_eV": 0.66, "atoms_within_3.6_Å_of_the_guest_xyz": "O 1.74 0.17 1.01; O -1.43 -0.09 -1.45; O 0.62 -1.48 -1.37; O -0.42 1.13 1.78; Si -0.91 -1.57 -1.98; Si 1.18 1.21 2.17; H 2.03 1.14 -1.98; H -1.77 2.50 -0.01; Si 3.06 0.15 0.00; O -2.75 0.06 1.57; Si -2.77 0.87 -1.58; Si -1.87 0.97 2.58; H -1.80 -2.86 -0.12; Si 2.04 -2.36 -1.32; C 2.84 1.43 -1.30; O 3.11 -1.35 -0.63; C -2.31 2.54 -0.95"}, "highest_top": {"distance_from_the_lowest_site_Å": 9.6, "film's_bonds_changed_since_then": "none", "neighbours_Å": "H 1.75, H 1.78, O 1.99, H 2.11", "guest's_Bader_charge_e": 0.74, "cell's_moment_μB": 1.0, "guest's_Hirshfeld_moment_μB": 0.92, "highest_filled_level": {"over_the_film's_valence_edge_eV": 0.81, "share_on_the_guest": 0.9}, "lowest_empty_level": {"over_the_film's_valence_edge_eV": 2.41, "share_on_the_guest": 0.79}, "film's_strain_energy_eV": 0.73, "atoms_within_3.6_Å_of_the_guest_xyz": "H 1.59 -0.08 0.73; H -1.61 -0.51 -0.56; O -0.22 1.95 0.34; H 1.18 -1.07 -1.39; C 1.26 -0.60 1.69; H 0.60 -1.47 1.53; C -1.91 0.37 -1.21; Si -1.48 2.13 -0.73; H -1.67 0.14 -2.24; H -0.52 -2.87 -0.01; C 1.01 -1.20 -2.48; H -0.05 -1.34 -2.66; H 2.22 -1.03 1.96; Si 0.62 0.54 3.05; H -2.99 0.29 -1.08; Si 0.68 2.97 1.31; O -0.97 0.33 3.22; O 1.02 1.61 -2.82; O 0.91 2.09 2.66"}, "hops": [{"top_eV": 0.72, "neighbours_at_the_top_Å": "O 2.02, O 2.05, H 2.06, O 2.45", "next_site_eV": 0.55, "neighbours_there_Å": "H 1.89, H 2.00, O 2.03, O 2.04", "guest_moves_Å": 1.8, "film's_largest_move_Å": 1.4, "lesser_sites_passed": 1}, {"top_eV": 1.06, "neighbours_at_the_top_Å": "H 1.91, O 2.08, H 2.10, O 2.15", "next_site_eV": 0.81, "neighbours_there_Å": "H 1.83, O 2.02, H 2.03, O 2.11", "guest_moves_Å": 2.7, "film's_largest_move_Å": 1.1, "lesser_sites_passed": 1}, {"top_eV": 1.0, "neighbours_at_the_top_Å": "H 1.74, H 1.87, O 1.97, O 2.46", "next_site_eV": 0.6, "neighbours_there_Å": "H 1.76, H 1.83, O 1.97, O 2.06", "guest_moves_Å": 2.7, "film's_largest_move_Å": 1.1, "lesser_sites_passed": 2}, {"top_eV": 1.02, "neighbours_at_the_top_Å": "H 1.69, O 1.93", "next_site_eV": 0.37, "neighbours_there_Å": "O 1.99, O 2.06, O 2.15, O 2.25", "guest_moves_Å": 3.8, "film's_largest_move_Å": 2.1, "lesser_sites_passed": 4}, {"top_eV": 0.62, "neighbours_at_the_top_Å": "O 2.01, O 2.03, O 2.08", "next_site_eV": 0.45, "neighbours_there_Å": "H 1.75, O 2.00, O 2.14, O 2.20", "guest_moves_Å": 0.7, "film's_largest_move_Å": 1.6, "lesser_sites_passed": 1}, {"top_eV": 1.12, "neighbours_at_the_top_Å": "H 1.75, H 1.78, O 1.99, H 2.11", "next_site_eV": 0.69, "neighbours_there_Å": "H 1.80, O 2.01, H 2.06, O 2.12", "guest_moves_Å": 3.4, "film's_largest_move_Å": 2.1}], "film's_bonds_changed_at_the_end": "none", "lasting_change_in_the_film_eV": 0.06}}}, "run_times": ["further relaxations at one charge, in r²SCAN at the searches' cutoff, in our DFT code, 3 runs (144 atoms): 128 to 139 s each on one H100.", "a stretch of the search for hops, in r²SCAN at the searches' cutoff, in our DFT code, 3 runs (144 atoms): 1,483 to 3,251 s each on one H100.", "single points in r²SCAN, with the search for lower states, in our DFT code, 10 runs (143 to 144 atoms): 48 to 1,042 s each on 8 vCPUs (AMD EPYC 9755, Intel Xeon).", "single points in r²SCAN, then r²SCAN+rVV10, then PBEsol, with the search for lower states, in our DFT code, 9 runs (144 atoms): 163 to 411 s each on 8 vCPUs (AMD EPYC 9755, Intel Xeon).", "single points in HSE06, then DD-PBE0, with the search for lower states, in our DFT code, 9 runs (144 atoms): 26 to 38 s each on one H100.", "relaxations of the film with the guest taken out, in r²SCAN at the searches' cutoff, in our DFT code, 3 runs (143 atoms): 176 to 416 s each on 4 vCPUs (AMD EPYC 9755)."]}